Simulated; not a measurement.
{"formula": "HfVPd6", "space_group": "P6_3/mmc", "property": "magnetocrystalline anisotropy and orbital moments", "method": {"name": "r²SCAN with spin–orbit coupling, in the projected form, by second variation, summed by tetrahedra", "program": "dft", "known_error": "On 20 ferromagnetic metals in our tests, given their measured structures and orders, it had the measured easy direction for 16 and the anisotropy constant within a factor of two for 10, but another order can reverse its sign. r²SCAN has no unique form for spins that can tilt. On 60 random magnets with small cells, in the DFT code but with smearing, older PAW data and coarser k-meshes, the spin–orbit part in its multicollinear form, which we trust less, differed from the projected form's by a median of 21%, and had the other sign for 6. In the projected form, second variation came within 10% of self-consistent runs for 56 of the 58 of those that had both."}, "notes": ["In the calculated order, spins are opposed in all of the V–V pairs at 4.54 Å and in none at 5.56 Å. The real crystal's pattern can be another.", "The anisotropy is for 0 K, and includes the dipolar energy. We haven't tested the orbital moments against measurements.", "An element's sites are numbered as they come in the structure.", "The remaining notes are on the crystal's structure and ground state.", "r²SCAN can give a metal moments that are too large, or that the real one lacks, and can choose the wrong order."], "caution": "Some of these results are doubtful; see the notes after them.", "values": {"anisotropy_constant_MJ_per_m3": 0.021, "anisotropy_energy_meV_per_magnetic_atom": 0.016, "easy_axis": "c", "direction_is_clear_of_the_k_point_error": false, "orbital_moments_μB": {"spins along c": {"V": 0.006, "Pd1": 0.012}, "spins along a": {"V": -0.002, "Pd1": 0.007}}}, "structure": {"cell": {"a": 5.557, "c": 9.087}, "sites": [["Hf", "2c", "1/3", "2/3", 0.25], ["V", "2a", 0, 0, 0], ["Pd", "6g", 0.5, 0, 0], ["Pd", "6h", 0.8347, 0.6694, 0.25]], "relaxed_in": "r²SCAN", "starting_structure": "a calculated one, made by putting other elements into a structure from the Materials Project or the Crystallography Open Database and relaxing it with the learned potential PET-OMat"}, "ground_state": {"method": "r²SCAN", "program": "dft", "energy_above_hull_meV_per_atom": 1, "magnetic_order": "antiferromagnetic"}, "notes_on_the_results": {"notes": ["Spin–orbit coupling is added to the collinear state by second variation. In r²SCAN the spin moments within atomic spheres are V ±1.79 μB.", "The easy axis comes out as c. Spins at right angles to it, along a, cost 0.0161 meV per magnetic atom more, so K = 0.0212 MJ/m³, to within about 0.0140 from the k-points and how they are summed. K is too near its error, so which direction is easier isn't settled.", "In meV per magnetic atom, the energy along a less that along c is made of +0.0233 from spin–orbit coupling in second variation with smearing, +0.0028 from removing the smearing and −0.0100 from the dipolar fields between the atoms (without a sample's shape). Half the change in each element's spin–orbit energy is Hf +0.0029, V −0.1141, Pd +0.1349. That splits what two elements cause together equally between them, and would add up to the first part if second order were exact.", "Orbital moments are means over a site's atoms, projected on orthogonalised (Löwdin) atomic orbitals, in second variation, and positive where parallel to the atom's spin.", "The elements' parts nearly cancel, so second variation may be far off a self-consistent result.", "The dipolar part is summed over the spin density of the run without spin–orbit coupling. It leaves out each atom's field on itself, taking an atom to be all the points that lie nearest to it. With touching spheres as the atoms, it would be −0.0102 meV per magnetic atom, in place of −0.0100.", "In its projected form, r²SCAN sees the spin density only along the direction that is being tested, so a tilt of the spins away from that direction has no exchange field.", "By the DFT code's own check, the state without spin–orbit coupling may be unstable. No lower one was sought, and it could have another anisotropy.", "The finest k-mesh has 1,568 points. The directions' energies are summed on it by tetrahedra, which have no smearing but converge more slowly with the k-mesh. The density, the spin and orbital moments and the elements' shares have a Gaussian smearing of 0.1 eV. The PAW data and the cutoff, of 429 eV, are the defaults of the DFT code."]}, "run_times": {"this_property": ["r²SCAN single point (16 atoms, 196 k-points, spin-polarised): 42 s on 8 vCPUs (Intel Xeon).", "NumPy and SciPy, dipolar sum over the spin density: 6 s on 8 vCPUs (Intel Xeon).", "r²SCAN single point with force-theorem magnetic anisotropy, continued from the converged state (16 atoms, 196 k-points, 1,568-point k-mesh for the non-self-consistent bands, spin-polarised): 3.6 min on 8 vCPUs (Intel Xeon).", "Together these used 36 vCPU-minutes."]}}